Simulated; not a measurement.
{"what": "One H atom of 25 eV hits GaN(0001), with three Cl for every four top Ga atoms, along the normal, as an ion from a plasma would", "aimed_at": "point 1 of an evenly scattered sequence", "series": "Other records change one of the energy, the projectile, the angle, the aim and the surface.", "method": "Born–Oppenheimer dynamics on r²SCAN forces from plane-wave PAW DFT in VASP, at a cutoff of 400 eV, with the PAW files N_GW_new, Ga_d_GW, H_GW and Cl_h, the Γ point, Gaussian smearing of 0.08 eV and no dipole correction. Our script moved the atoms by velocity Verlet, with a varying time step. The slab was relaxed in r²SCAN, to forces of 0.03 eV/Å, and starts at rest, with no thermal or zero-point motion. The H arrives as a neutral atom with 25 eV far from the surface, and stands for an ion that has been neutralised on its way in. It starts spin-polarised, and the total spin is free to change. The atoms at the slab's back are on weak springs, with friction and a mass of at least 16 daltons, so that they take up the shock as a deep solid would. Atoms over 4.1 Å to the side of the first contact have a weaker friction, which takes up what would have spread sideways, unless the projectile has touched them or they're off their sites. Spin-polarised states are tried as atoms come loose. They're also tried every 70 steps while a bond is broken. If a trial's state is lower, and the atom or group that gains the moment is loose, that gets the difference back as motion, having been pulled back by too high a state. Otherwise the difference is lost. Whatever comes clear of the slab is taken out of the cell, and its energy is corrected for the rest of its way by calculating it and the slab apart. The run ends 60 fs after the last atom had 1 eV or was on its way out, or at a limit of time or steps. It goes on for up to 510 fs after the hardest collision while a halogen, or a projectile heavier than He, is driven in and most of the energy is potential, since it may then rebound. If a bond has changed, an atom other than H is over 2 Å from its place, or the slab has gained or lost an atom, it's then relaxed with its back held, which is a sudden quench.", "surface": "The slab was cut from the bulk crystal, with 4 bilayers, and H on three in four of the back's N atoms, which fills its bands. The lowest 2 bilayers and those H are held. The best arrangements from annealing with the learned potential PET-MAD-S were at most 0.01 eV lower in DFT. The slab is undoped, so the field of the crystal's spontaneous polarisation isn't screened by carriers. In the pattern that was calculated for this cell, two Cl in three lean into uneven bridges. For this impact it was thickened by 5.1 Å of its crystal. The cell is Ga₇₂Cl₉N₇₂H₉, over 105 Å², and 16.7 Å thick. Here only 33 atoms count as its back, and the rest are free.", "known_errors": "This is one trajectory, and no yield or mean. The first collision changes smoothly with the aim and the energy, but what leaves and what damage stays can change wholly with a shift of a few tenths of an Å, as a real surface's vibrations would bring. The surface is undamaged, where one under a plasma is soon disordered. The electrons stay in their ground state, so an ion's neutralisation energy and any heating of the electrons are left out. Along the part of its path that lies no more than 1 Å outside the slab, Lindhard and Scharff's formula puts the projectile's loss to them at 2.1 eV (8% of its energy), which is only a rough guide for so slow an atom, and ignores the slab's gap, which should lessen it. The usual cells' sizes and frictions were tested with the learned potential NEP89 and a ZBL repulsion, on 780 impacts of Ar at 25 to 75 eV on 13 surfaces, against cells of about 800 to 1,500 atoms, which for the amorphous ones were wider but no deeper. The projectile's fate was the same in 97%, and the energy that it kept differed by a mean 0.4% of the impact's. Where either cell lost an atom off its top, both lost as many in about 70%. The counts of broken bonds differed by 28% of their mean. This sort of impact hasn't been checked against measurements.", "depths": "Depths count down from the host's top, which is the highest atom of its own elements in the slab at rest, outside any loose molecule, and are negative above that. Bonds are judged by distance.", "first_atoms_near_the_line_of_flight_in_r²SCAN": [{"atom": "Cl", "depth_Å": -1.84, "off_the_line_by_Å": 1.42, "bonded_to": "2 Ga", "its_shortest_bond_Å": 2.31, "Bader_charge_e": -0.6}, {"atom": "Ga", "depth_Å": 0.09, "off_the_line_by_Å": 0.16, "bonded_to": "1 Cl and 3 N", "its_shortest_bond_Å": 1.94, "Bader_charge_e": 1.62}, {"atom": "N", "depth_Å": 0.66, "off_the_line_by_Å": 1.7, "bonded_to": "4 Ga", "its_shortest_bond_Å": 1.94, "Bader_charge_e": -1.56}, {"atom": "N", "depth_Å": 0.73, "off_the_line_by_Å": 1.89, "bonded_to": "4 Ga", "its_shortest_bond_Å": 1.94, "Bader_charge_e": -1.57}], "starting_structure": {"about": "36 atoms at and beneath the first contact, relaxed in r²SCAN. All places are in Cartesian Å, with x and y from the aim, and z from the host's top. The line of flight crosses x = y = 0 at z = 4.09.", "cell": [[-5.503, 9.531, 0.0], [-11.006, 0.0, 0.0], [0.0, 0.0, 30.7]], "r²SCAN_gap_on_these_k-points_eV": 2.55, "atoms": ["Cl -2.21 1.53 2.10", "Cl 0.47 -1.34 1.84", "Cl 1.55 1.83 1.84", "Cl 3.76 -0.70 1.84", "Cl -1.69 -3.80 1.80", "Cl -4.04 -1.34 1.80", "Ga 0.18 3.14 0.00", "Ga 0.02 -3.19 0.00", "Ga -2.62 1.54 -0.04", "Ga 2.87 -1.62 -0.08", "Ga 0.11 -0.12 -0.09", "Ga 2.78 1.53 -0.09", "Ga -2.77 -1.63 -0.12", "N -0.75 1.53 -0.66", "N 1.88 -3.18 -0.66", "N 4.64 1.45 -0.66", "N -3.58 3.11 -0.68", "N -0.93 -1.65 -0.73", "N 1.99 3.20 -0.74", "N -3.61 0.01 -0.75", "N -0.88 4.63 -0.75", "N 1.92 -0.07 -0.77", "N -3.58 -3.25 -0.79", "Ga -0.81 1.53 -2.64", "Ga 1.92 -3.23 -2.64", "Ga -3.59 -0.04 -2.68", "Ga -0.86 -1.65 -2.69", "Ga 1.94 3.14 -2.69", "Ga 1.93 -0.06 -2.71", "N -2.64 1.54 -3.31", "N 0.08 -0.07 -3.32", "N 0.10 3.11 -3.33", "N 0.09 -3.23 -3.32", "N 2.84 1.54 -3.33", "N 2.85 -1.66 -3.33", "N -2.68 -1.63 -3.35"]}, "run_times": ["r²SCAN relaxation in VASP (162 atoms): 3,050 s on 32 vCPUs (AMD EPYC).", "single points of a free atom or molecule in VASP, in several spin states (r²SCAN) (1 atoms): 30 s on 16 vCPUs (AMD EPYC).", "a leg of a r²SCAN trajectory in VASP, 4 runs (163 atoms): 1,548 to 7,409 s each on 32 vCPUs (AMD EPYC, Intel Xeon).", "single points in VASP (r²SCAN, r²SCAN+rVV10, PBEsol, RPBE), 2 runs (162 to 163 atoms): 408 to 1,324 s each on 32 vCPUs (AMD EPYC).", "single points of a free atom or molecule in VASP, in several spin states (r²SCAN, r²SCAN+rVV10, PBEsol, RPBE) (1 atoms): 65 s on 16 vCPUs (AMD EPYC).", "r²SCAN single point in VASP, with Bader's charges by critic2 (162 atoms): 350 s on 32 vCPUs (AMD EPYC).", "single points in VASP (r²SCAN, HSE06), 2 runs (162 to 163 atoms): 2,287 to 5,972 s each on 32 vCPUs (AMD EPYC, Intel Xeon).", "single points of a free atom or molecule in VASP, in several spin states (r²SCAN, HSE06) (1 atoms): 119 s on 16 vCPUs (AMD EPYC)."]}